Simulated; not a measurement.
{"formula": "Cs3RuF7", "space_group": "P4/mbm", "property": "band gap", "method": {"name": "HSE06, without phonons or spin–orbit coupling", "program": "dft", "known_error": "In our one test on a magnet of a 4d or 5d metal HSE06's gap was about 2 eV wider than the measured one, and in 44 magnetic insulators of 3d metals it missed by 0.7 eV on average."}, "notes": ["The remaining notes are on the crystal's structure and ground state.", "r²SCAN can choose the wrong magnetic order, or give one to a crystal that really has none."], "caution": "The crystal's structure or ground state is in some doubt; see the notes after the results.", "structure": {"cell": {"a": 8.484, "c": 6.255}, "sites": [["Cs", "2a", 0, 0, 0], ["Cs", "4h", 0.1892, 0.6892, 0.5], ["Ru", "2d", 0, 0.5, 0], ["F", "2b", 0, 0, 0.5], ["F", "4g", 0.162, 0.662, 0], ["F", "8k", 0.3866, 0.8866, 0.2159]], "relaxed_in": "r²SCAN", "starting_structure": "a calculated one from the Alexandria database"}, "values": {"band_gap_eV": 2.47, "gap_type": "direct", "valence_top_at": "Γ", "conduction_bottom_at": "Γ", "least_direct_gap_eV": 2.47}, "ground_state": {"method": "r²SCAN", "program": "dft", "energy_above_hull_meV_per_atom": 0, "band_gap_eV": 0.66, "magnetic_order": "ferromagnetic", "kind_of_order_is_decided_in_this_method": false}, "notes_on_the_results": {"notes": ["Both edges belong to the minority spin.", "The valence bands are as high at M, to within 0.01 eV.", "The remaining notes are on the crystal's structure and ground state.", "The magnetic order is undecided, since the lowest states are too close to rank with confidence.", "The gap depends on the order: in r²SCAN and on the same k-points, another state, with opposed spins and no net moment, has a gap that is 0.06 eV wider.", "The ground state leaves out spin–orbit coupling, which is strong on Ru, and can change or remove the moments, and with them the order and any gap."]}, "run_times": {"this_property": ["HSE06 single point (22 atoms, 16 k-points, spin-polarised): 48 s on 16 vCPUs (Intel Xeon)."]}}